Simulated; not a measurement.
{"property": "capture of carriers at a defect's level", "host": "4H-SiC", "formula": "SiC", "space_group": "P6_3mc", "defect": "Mg on a site of Si next to Si on a site of C", "symbol": "Mg_Si–Si_C", "level": "(-1/-2)", "lies_on": "the quasi-cubic site of C and the quasi-cubic site of Si", "series": ["Capture at the levels of Mg_Si–Si_C in 4H-SiC", "Capture at the (-1/-2) level of Mg_Si in 4H-SiC, alone and with a neighbouring defect", "Capture at the (-1/-2) level of Si_C in 4H-SiC, alone and with a neighbouring defect"], "method": "Every value is calculated by DFT, and not measured, in our plane-wave PAW DFT code. Each is under its method's name: the screened hybrid HSE06; DD-r²SCAN, which is r²SCAN with a share of 1/ε∞ = 0.151 of unscreened exact exchange; the middle-range hybrid HISS; or plain r²SCAN, whose gap is too narrow. The cell has 160 sites, on r²SCAN's lattice, with a shifted 2×2×2 k-mesh and smooth cutoffs centred on 390 eV (HSE06, DD-r²SCAN, HISS and r²SCAN). Each charge's start came from a search of many sites, shapes and spins in r²SCAN and HSE06, on an earlier build. HSE06 relaxed those starts. To find two states that a downhill path joins, one charge's structure is then given the other charge and relaxed. Each method relaxed both states at those spins, and followed each along the line through the minima, with closed shells kept unpolarised. Lower electronic states were searched for at both minima's structures, and not at the other points. The points take a looser SCF tolerance than the default, which moved a test's energy by under 0.2 meV. Where the carrier leaves its orbital on the defect, the difference of the two curves is extended as a straight line. Levels have Kumagai and Oba's correction (Phys. Rev. B 89, 195205), and count from that method's own band edges. The ions beyond the cell are added, as a second vibration that a point charge displaces, to the relaxation energies, Huang–Rhys factors, light, barriers and cross-sections. Cross-sections follow Alkauskas, Yan and Van de Walle (Phys. Rev. B 90, 075202), on each method's anharmonic curves. All take HSE06's electron–phonon coupling with the bands within 26 meV of the edge, uncorrected for the cell's charge, and a point charge's Sommerfeld factor at HSE06's harmonic mean mass. That analysis is by our own code. There is no spin–orbit coupling, dispersion term, vibrational entropy or narrowing of the gap by vibrations.", "lab_check": {"result": "This kind missed most of the marks that were set before it was compared with measurements. Only its levels passed. The figures are HSE06's, mostly for Si, Ge and GaN, and no gate oxide or silicon nitride was checked.", "levels": "Passed in HSE06 and DD-r²SCAN, and missed in the other two. 55 of 57 were found, and missed by 0.13 eV on average (10% of the gap), and by up to 0.67. DD-r²SCAN's missed by 0.13, HISS's by 0.18 and r²SCAN's by 0.28. Differences within a host missed by 0.14 eV, which is 90% of their mean size, though those over 0.2 eV had the right sign in 93% of pairs. The only three in oxides (Ga₂O₃ and ZnO) were all about 0.4 eV too shallow (34 to 71% of their depth). HSE06's gaps of GaN and AlN are 8% too narrow, and the other hybrids' 5 to 16% too wide. Oxides' gaps may be further off.", "relaxation_energies": "Missed. 20 were too large by 0.17 eV on average (53% of the measured mean), as an offset and not a factor, and the other hybrids' were larger still. In GaN about 0.07 eV of that comes from how the measured ones are defined. Changes within a host were good to 28%, and those over 0.1 eV had the right sign in 96% of pairs. Ten phonon energies were 37% too low, largely as they leave out the ions beyond the cell.", "light": "Missed. All 16 energies were too low, by 0.45 eV on average (17%; DD-r²SCAN's missed by 12% and HISS's by 11%) and by up to 1.3 in ZnO, though changes over 0.2 eV within a host all had the right sign. Ten widths in GaN were within 11% on average, but their order was unreliable.", "cross_sections": "Missed badly. 30 of 44 got a value. The 16 that release under three times their relaxation energy were off by a median factor of 10, and by up to 10⁵. The other 14 were off by a median factor of about 6,000, and by up to 10¹⁰ or more, nearly all too low, as were all 7 at attractive centres.", "barriers": "Missed. The cross-sections' own had a value for only 11, which missed by 0.02 eV on average, or as much as their size. Of the 16 classical barriers on the curves, 8 were under 0.1 eV, and the rest were 0.12 to 2.3 eV. So a high barrier or a small cross-section here doesn't show that the real capture is slow."}, "known_error": "A random sample, of 69 levels of 25 defects, was repeated in HSE06 in a cell about twice as large, at one k-point. In gaps over 2 eV the levels moved by 0.3% of the gap on average, the relaxation energies by 1.5% of their mean and the barriers by 5% of theirs. In narrower gaps those were 1.3%, 7% and 27%, the last mostly in a few cases. Cross-sections typically moved under twofold, but at worst by over 10⁵ (in Ge). By the later, fuller set of those repeats, about one in nine distances between the minima, and one in seven Huang–Rhys factors, moved by 10% or more. Searching 26 crossings in all coordinates changed their barriers by about 20% of their mean, and lowered 5 by over 0.1 eV. In a small cell, VASP's HSE06 repeated 172 sums of the two relaxation energies to 0.3% of their mean in the wider gaps, and to 0.5% in the narrower. In one more it ended in another electronic state, and was 55% higher. A barrier that rests on an extended curve is rough. Searching 61 defects again, with three times the random moves, found a lower state at 7 of their 183 stable charges (4%).", "definitions": "Q is the mass-weighted distance along the straight line from the higher charge's minimum (x = 0) to the lower's (x = 1). A charge's relaxation energy is its energy at the other's structure above its own minimum. Its phonon energy is from the cell's curvature along Q about that minimum, and its Huang–Rhys factor counts the phonons in its relaxation. A barrier on the curves is the least classical energy at which the two states meet, with the carrier at its band's edge. Tunnelling or a crossing off the line can make a real activation energy far lower, and a repulsive centre's field adds to it. Marcus's is (released − λ)²/4λ, for the mean relaxation energy λ, where the two are within twofold. A capture is inverted if it releases more than the final charge's relaxation energy. Light's energies are vertical ones, between the level and that band's edge. They're given where they lie in the gap and both charges keep the carrier on the defect, and don't show that it glows. A width is at half height, for a Gaussian. It takes one vibration along the line for all those in the cell, and so is narrower than they would give wherever soft and stiff ones both take part. A cross-section is for direct capture by many phonons alone, into one final structure, and is the coefficient over √(3kT/m), with the density-of-states mass. It leaves out capture through excited or hydrogen-like states, other vibrations, Auger capture and light, so a real one can be far larger. The carrier is taken to be in its band, though many oxides trap holes by themselves. A host's atom between the sites, with an empty site beside it, has sometimes just swung aside by about 1 Å, with its bonds whole. A small v is a vacancy.", "notes_with_values_in_HSE06_unless_they_name_another_method": ["Some of these results are doubtful; see the notes after them."], "band_gap_eV": {"HSE06": 3.14, "DD-r²SCAN": 3.5, "HISS": 3.68, "r²SCAN": 2.61}, "level_above_valence_band_eV": {"HSE06": 2.37, "DD-r²SCAN": 2.55, "HISS": 2.72, "r²SCAN": 2.02}, "distance_between_the_minima_u½Å": {"HSE06": 0.8, "DD-r²SCAN": 0.8, "HISS": 0.82, "r²SCAN": 0.76}, "longest_move_of_an_atom_Å": {"HSE06": 0.06, "DD-r²SCAN": 0.06, "HISS": 0.06, "r²SCAN": 0.06}, "part_of_each_relaxation_energy_from_ions_beyond_the_cell_eV": 0.09, "states": [{"charge": -1, "net_spin_μB": 1, "structure_in_HSE06": "One Mg lies 0.67 Å from a 4-fold site of Si, with 4 C at 2.03 to 2.41 Å and 4 Si at 2.40 to 2.64 Å. One Si lies on a 4-fold site of C, with 3 Si at 2.17 Å and 1 Mg at 2.40 Å. Those two atoms are 2.40 Å apart.", "relaxation_energy_eV": {"HSE06": 0.33, "DD-r²SCAN": 0.34, "HISS": 0.37, "r²SCAN": 0.3}, "phonon_energy_meV": {"HSE06": 55, "DD-r²SCAN": 57, "HISS": 58, "r²SCAN": 55}, "Huang_Rhys_factor": {"HSE06": 5.0, "DD-r²SCAN": 5.1, "HISS": 5.5, "r²SCAN": 4.6}}, {"charge": -2, "net_spin_μB": 0, "structure_in_HSE06": "One Mg lies 0.61 Å from a 4-fold site of Si, with 4 C at 2.06 to 2.50 Å and 1 Si at 2.32 Å. One Si lies on a 4-fold site of C, with 3 Si at 2.15 Å and 1 Mg at 2.32 Å. Those two atoms are 2.32 Å apart.", "relaxation_energy_eV": {"HSE06": 0.33, "DD-r²SCAN": 0.34, "HISS": 0.37, "r²SCAN": 0.3}, "phonon_energy_meV": {"HSE06": 57, "DD-r²SCAN": 58, "HISS": 60, "r²SCAN": 57}, "Huang_Rhys_factor": {"HSE06": 5.0, "DD-r²SCAN": 5.0, "HISS": 5.4, "r²SCAN": 4.5}}], "electron_capture": {"reaction": "Mg_Si–Si_C(-1) + e⁻ → Mg_Si–Si_C(-2)", "centre": "repulsive", "energy_released_eV": {"HSE06": 0.77, "DD-r²SCAN": 0.95, "HISS": 0.96, "r²SCAN": 0.59}, "barrier_on_the_curves_eV": {"r²SCAN": 0.07}, "Marcus's_barrier_eV": {"HSE06": 0.15, "DD-r²SCAN": 0.27, "HISS": 0.24, "r²SCAN": 0.07}, "emitted_light_eV": {"HSE06": 0.44, "DD-r²SCAN": 0.61, "HISS": 0.59, "r²SCAN": 0.28}, "its_width_at_0_K_eV": {"DD-r²SCAN": 0.37, "HISS": 0.39}, "absorbed_light_that_frees_the_carrier_eV": {"HSE06": 1.09, "DD-r²SCAN": 1.29, "HISS": 1.33, "r²SCAN": 0.89}, "doubts_on_the_cross_section": "With the coupling at Mg_Si–Si_C(-1) instead, HSE06 gives 6.6e-21 cm².", "direct_multiphonon_cross_section_at_300_K_cm²": {"HSE06": 1e-19, "DD-r²SCAN": 1.8e-20, "HISS": 2.8e-20, "r²SCAN": 3.4e-19}, "its_range_among_the_hybrids_in_decades": 0.7, "in_HSE06": {"coupling_eV_per_u½Å": 0.0073, "coupling_taken_at": "Mg_Si–Si_C(-2)", "Sommerfeld_factor_at_300_K": 0.014, "coefficient_at_300_K_cm³_per_s": 2e-12, "cross_section_cm²": {"150 K": 2.3e-20, "450 K": 2.4e-19}, "its_activation_energy_near_300_K_eV": 0.05}}, "hole_capture": {"reaction": "Mg_Si–Si_C(-2) + h⁺ → Mg_Si–Si_C(-1)", "centre": "attractive", "energy_released_eV": {"HSE06": 2.37, "DD-r²SCAN": 2.55, "HISS": 2.72, "r²SCAN": 2.02}, "barrier_rests_on_an_extended_curve_in": "HSE06, DD-r²SCAN, HISS and r²SCAN", "barrier_on_the_curves_eV": {"HSE06": "over 2.5", "DD-r²SCAN": "over 2.5", "HISS": "over 2.5", "r²SCAN": "over 2.5"}, "Marcus's_barrier_eV": {"HSE06": "over 2.5", "DD-r²SCAN": "over 2.5", "HISS": "over 2.5", "r²SCAN": 2.43}, "emitted_light_eV": {"HSE06": 2.05, "DD-r²SCAN": 2.22, "HISS": 2.35, "r²SCAN": 1.72}, "its_width_at_0_K_eV": {"HSE06": 0.36, "DD-r²SCAN": 0.37, "HISS": 0.39, "r²SCAN": 0.35}, "absorbed_light_that_frees_the_carrier_eV": {"HSE06": 2.7, "DD-r²SCAN": 2.89, "HISS": 3.09, "r²SCAN": 2.33}, "doubts_on_the_cross_section": "In HSE06 the capture releases over three times its relaxation energy, where one vibration gives far too little, and other routes usually take over. The coupling along the line is very weak, as it is where symmetry forbids it, so other vibrations, or a band just past the edge, may carry the capture. An attractive centre often captures much faster through its hydrogen-like states.", "direct_multiphonon_cross_section_at_300_K_cm²": {"HSE06": "under 1e-24", "DD-r²SCAN": "under 1e-24", "HISS": "under 1e-24", "r²SCAN": "under 1e-24"}, "in_HSE06": {"coupling_eV_per_u½Å": 0.0019, "coupling_taken_at": "Mg_Si–Si_C(-1)", "Sommerfeld_factor_at_300_K": 27.0}}, "agreement_between_methods": {"the_level_lies": {"in the gap's upper half": "HSE06, DD-r²SCAN, HISS and r²SCAN"}, "the_lower_barrier_on_the_curves_is": {"the electron's": "HSE06, DD-r²SCAN, HISS and r²SCAN"}, "the_electron's_capture_is": {"inverted": "HSE06, DD-r²SCAN, HISS and r²SCAN"}, "the_hole's_capture_is": {"inverted": "HSE06, DD-r²SCAN, HISS and r²SCAN"}, "range_of_λ_among_the_hybrids_as_percent_of_its_mean": 12}, "atoms_in_HSE06": {"orbital_that_takes_the_carrier": "By Löwdin's projections at x = 0.5 and one k-point, which can make like atoms differ, it has 53% on Si1 (mostly p), 6% on C1 (mostly p), 6% on C2 (mostly p) and 6% on C3 (mostly p), and 5% on the half of the atoms that is furthest from the defect.", "bonds_and_near_distances_that_change_most_Å_from_-1_to_-2": ["C4–Mg1 2.415 → 2.500", "Mg1–Si1 2.401 → 2.320", "Si6–Mg1 2.635 → 2.685", "Si5–Mg1 2.632 → 2.683", "Si7–Mg1 2.635 → 2.685", "Si7–C2 1.837 → 1.807"], "columns": "atom | place at x = 0, in Å from the defect's middle | move to x = 1, in Å | moments at x = 0 and 1, in μB", "nearest_atoms": ["Mg1 | 0.00 0.00 -1.20 | 0.00 0.00 0.06 | 0.08 0.00", "Si1 | 0.00 0.00 1.20 | 0.00 0.00 -0.02 | 0.38 0.00", "C1 | -1.76 1.01 -1.23 | -0.02 0.01 -0.05 | 0.06 0.00", "C2 | -0.01 -2.03 -1.23 | 0.00 -0.02 -0.05 | 0.06 0.00", "C3 | 1.77 1.02 -1.23 | 0.02 0.01 -0.04 | 0.05 0.00", "Si2 | 0.00 2.00 2.02 | 0.00 -0.04 0.02 | 0.04 0.00", "Si3 | 1.74 -1.00 2.03 | -0.04 0.02 0.02 | 0.04 0.00", "Si4 | -1.75 -1.01 2.02 | 0.04 0.02 0.02 | 0.03 0.00", "C4 | 0.00 0.00 -3.62 | 0.00 0.00 -0.03 | 0.00 0.00", "Si5 | 1.62 0.93 -3.06 | -0.01 0.00 -0.01 | 0.01 0.00", "Si6 | -1.62 0.93 -3.06 | 0.00 0.00 -0.01 | 0.01 0.00", "Si7 | 0.00 -1.86 -3.06 | 0.00 0.00 -0.01 | 0.01 0.00"]}, "curves_in_HSE06": {"columns": "x | Q in u½Å | the cell's energy in eV above its own minimum, of Mg_Si–Si_C(-1) | of Mg_Si–Si_C(-2). Brackets mark a point that the curve leaves out, as one charge's electrons are changing their state there or before it, and a dash one that wasn't obtained.", "points": ["-3.41 | -2.73 | 2.591 | (4.041)", "-2.48 | -1.98 | 1.394 | 2.637", "-1.61 | -1.29 | 0.595 | 1.541", "-0.77 | -0.62 | 0.138 | 0.732", "0.00 | 0.00 | 0.000 | 0.240", "0.25 | 0.20 | 0.015 | 0.136", "0.50 | 0.40 | 0.059 | 0.061", "0.75 | 0.60 | 0.133 | 0.015", "1.00 | 0.80 | 0.236 | 0.000", "1.76 | 1.40 | 0.736 | 0.145", "2.53 | 2.03 | 1.544 | 0.608", "3.31 | 2.65 | 2.654 | 1.407", "4.12 | 3.29 | (4.088) | 2.607"]}, "host_crystal": {"primitive_cell_Å": ["3.0779 0.0000 0.0000", "-1.5390 2.6655 0.0000", "0.0000 0.0000 10.0772"], "supercell_matrix": [[0, 4, 0], [2, -1, -1], [-5, -2, 0]], "nearest_image_Å": 12.3, "means_over_directions_in_r²SCAN": {"optical_permittivity": 6.64, "static_permittivity": 10.0, "mean_longitudinal_optical_phonon_meV": 121}, "masses_of_one_band_and_valley_in_HSE06": {"electron": {"density_of_states": 0.35, "harmonic_mean": 0.34}, "hole": {"density_of_states": 1.6, "harmonic_mean": 0.68}}}, "notes_on_the_results": {"notes_with_values_in_HSE06_unless_they_name_another_method": ["In the search for starts this pair at -2 lay above its separated parts at every Fermi level, so there it isn't bound, and would last only while they can't move."]}, "run_times": ["HSE06 relaxation and search for lower electronic states in our DFT code, 3 runs (160 atoms): 20 to 22 s each on one H100.", "HSE06 in our DFT code: both charges' relaxations, the points of both curves, and the searches for lower electronic states (160 atoms): 171 s on one H100.", "HSE06 relaxation of the perfect supercell, and band edges in the primitive cell, in our DFT code (160 atoms): 12 s on one H200.", "HSE06 electron–phonon couplings with the band edges in our DFT code (160 atoms): 110 s on one H100.", "DD-r²SCAN in our DFT code: both charges' relaxations, the points of both curves, and the searches for lower electronic states (160 atoms): 200 s on one H100.", "DD-r²SCAN relaxation of the perfect supercell, and band edges in the primitive cell, in our DFT code (160 atoms): 15 s on one H100.", "HISS in our DFT code: both charges' relaxations, the points of both curves, and the searches for lower electronic states (160 atoms): 207 s on one H100.", "HISS relaxation of the perfect supercell, and band edges in the primitive cell, in our DFT code (160 atoms): 33 s on one H200.", "r²SCAN in our DFT code: both charges' relaxations, the points of both curves, and the searches for lower electronic states (160 atoms): 792 s on 32 vCPUs (AMD EPYC 9755).", "r²SCAN relaxation of the perfect supercell, and band edges in the primitive cell, in our DFT code (160 atoms): 17 s on 32 vCPUs (AMD EPYC)."]}